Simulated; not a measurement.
{"formula": "Ni5RuAl6", "space_group": "Cmmm", "property": "optical response and colour of a metal", "method": {"name": "r²SCAN", "program": "dft", "known_error": "In our tests on 21 metals, its reflectance near 633 nm missed the measured one by 4 percentage points in the median, but by 19 to 28 in copper, TiN and AuAl₂, and in an earlier test by 38 in VN."}, "notes": ["The spectrum is that of independent particles, without local fields or spin–orbit coupling. The free electrons' damping isn't calculated, but taken as 0.1 eV. The transitions between bands are smeared by 0.1 eV, and their lifetimes, which would smooth peaks and dips, are left out.", "A reflectance is a flat surface's at normal incidence, and the colour is that of its mirror reflection in daylight. They and ε are means over polarisations. The film is free-standing and has that mean ε, and the sunlight is AM1.5G. The sphere is far smaller than the wavelength, and a value for a range is a mean over photon energy.", "The lowest plasmon is taken as the first energy at which ε₁ rises through zero with an ε₂ under 2, or under 5 if that zero is sharp. The strongest peak of energy loss can lie far higher. Over 8 eV ε₁ often grazes zero, so the plasmon can be many eV wide, and another zero could have counted. Its energy hasn't been tested against measurement."], "values": {"unscreened_plasma_energy_of_free_electrons_eV": 5.01, "least_unscreened_plasma_energy_over_polarisations_eV": 4.64, "polarisation_of_plasmon_and_onset": "along a", "lowest_plasmon_eV": 19.75, "interband_onset_eV": null, "reflectance_percent": {"450 nm": 40, "550 nm": 44, "633 nm": 45, "650 nm": 46}, "permittivity_at_633_nm": {"ε1": -1.1, "ε2": 10}, "interband_ε2": {"0.5 eV": 97, "0.75 eV": 47, "1 eV": 18, "1.25 eV": 11, "1.5 eV": 9.6, "2 eV": 10, "3 eV": 9.6, "5 eV": 11}, "plasmonic_quality_−ε1/ε2_at_633_nm": 0.11, "colour_CIELAB": {"L*": 72, "a*": -2, "b*": 4, "C*": 4}, "sunlight_absorbed_by_an_opaque_piece_percent": 39, "daylight_through_a_10_nm_film_percent": 38, "width_of_hyperbolic_range_eV": 0.0, "absorption_of_a_small_sphere_in_water_um2_per_um3": {"400 to 700 nm": 22, "700 to 1350 nm": 7.8}, "mean_interband_ε2_from_800_to_2500_nm": 31}, "structure": {"cell": {"a": 4.093, "b": 12.3, "c": 5.73}, "sites": [["Ni", "2a", 0, 0, 0], ["Ni", "4i", 0, 0.3314, 0], ["Ni", "4j", 0, 0.3332, 0.5], ["Ru", "2d", 0, 0, 0.5], ["Al", "4l", 0, 0.5, 0.2438], ["Al", "8n", 0, 0.1683, 0.2472]], "relaxed_in": "r²SCAN", "starting_structure": "a calculated one from the Alexandria database"}, "ground_state": {"method": "r²SCAN", "program": "dft", "energy_above_hull_meV_per_atom": 25, "magnetic_order": "none"}, "notes_on_the_results": {"notes": ["The free electrons' plasma energy is 5.01 eV (5.5 along a, 4.9 along b and 4.6 along c). The plasmon is given for light polarised along a, where the crystal conducts best. That polarisation's ε₁ first rises through zero at 1.96 eV, but with an ε₂ of 10 that is too damped to count as a plasmon. The lowest zero that is sharp, or has little loss, is the plasmon at 19.75 eV.", "Up to 8 eV, the mean ε₂ of the transitions between bands has local peaks of 12 at 2.3 eV, 11 at 5.1 eV and 9.9 at 6.6 eV. For light polarised along a, the ε₂ of the transitions between bands is already over 1 at 0.3 eV, the lowest energy that is looked at, so no onset is given. A clear window, in which it stays under 1 just above the plasmon, is looked for only where the plasmon lies under 5 eV.", "At 633 nm, depending on the polarisation, it reflects 42% along a, 46% along b and 47% along c, a contrast of 5 points.", "Between 0.5 and 5 eV, a small sphere of it in water absorbs with its most prominent peak at 3.77 eV, where its cross-section for each volume is 40 μm² per μm³ and ε is 1.1 + 7.0i. The sphere's plasmon needs ε₁ near −3.5 and a small ε₂.", "From 1.97 eV to 2.82 eV, ε₁ is negative for one polarisation and positive for another, and that is the widest of several such stretches. But to count as hyperbolic it has to be larger in size than ε₂ in both, and no such range is 0.05 eV wide. Within that stretch it comes nearest at 2.59 eV, where ε is −0.72 + 12i along a, −0.91 + 10i along b and 0.89 + 9.5i along c."]}, "run_times": {"this_property": ["r²SCAN single point with independent-particle optics (12 atoms, 432 k-points, 216-point k-mesh for the optics, 141 bands, k·p interpolation between the k-points): 2.8 min on 4 vCPUs (AMD EPYC)."]}}